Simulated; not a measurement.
{"formula": "LaMg2Sn2", "space_group": "I4/mmm", "property": "orbital make-up of the electronic states", "method": {"name": "r²SCAN, with Löwdin's projections of the states", "program": "our DFT code", "known_error": "In our tests on 61 crystals, our DFT code and VASP agreed within 0.05 eV on a centre and 1 point on a share nine times in ten, but another choice of orbitals often changes a share by 10 to 60% of itself, and typically moves a centre by 0.1 eV, or by 0.3 for an early metal's d and 0.7 for a metal's p."}, "notes": ["Our DFT code projects the states on free atoms' orbitals, made orthogonal by Löwdin's method, and our own script averages over energy, so counts and shares are approximate.", "A shell's centre is the mean energy of the middle 80% of its filled states, over all its element's atoms, and its marks are the means around their 10% and 90% points. Its count includes its share of the bonds, so a formally empty shell has one too.", "Energies are from the Fermi level, and states are counted down to −12 eV, or −17 for La 5d, Sn 5s and Sn 5p. A shell may have gaps between its marks, so its centre is a mean and needn't be a level. Weight in a distant band can pull a mark far out, and the centre too.", "Densities of states are of both spins, and are converged to about 5%, except beside narrow peaks and in dips. Those at the Fermi level are averaged over about 0.1 eV, so beside a steep edge they take in its tail.", "The rest of the states lies in shells that aren't named, such as most elements' outer s, or in no orbital, as between the atoms. Most metals' empty p shells aren't projected on, so their neighbours' counts and shares take in part of that weight.", "The d shell of La is wide enough to take in part of the neighbours' states, so its weight in the filled states and at the Fermi level can be too high.", "The f shell of La is empty in the free atom, so its count is mixed in from other states, and its weight in the filled states and at the Fermi level depends much on the projection.", "These states are calculated without spin–orbit coupling, which would split Sn 5p."], "caution": "The crystal's structure or ground state is in some doubt; see the notes after the results.", "values": {"filled_shells": {"La 5d": {"electrons_per_atom": 2.2, "centre_eV": -1.91, "lower_mark_eV": -6.4, "upper_mark_eV": -0.2}, "La 4f": {"electrons_per_atom": 0.2, "centre_eV": -1.13, "lower_mark_eV": -3.8, "upper_mark_eV": -0.1}, "Sn 5s": {"electrons_per_atom": 1.5, "centre_eV": -7.7, "lower_mark_eV": -9.0, "upper_mark_eV": -3.6}, "Sn 5p": {"electrons_per_atom": 3.6, "centre_eV": -2.53, "lower_mark_eV": -4.9, "upper_mark_eV": -0.8}}, "states_at_the_fermi_level_per_eV_per_atom": 0.47, "mean_states_per_eV_per_atom_in_ranges_from_the_fermi_level": {"−1.5 to 0 eV": 0.38, "−0.3 to 0 eV": 0.54, "0 to 0.3 eV": 0.35, "0 to 1.5 eV": 0.66}, "shares_at_the_fermi_level_percent": {"La 5d": 40, "Sn 5p": 34, "La 4f": 6, "Sn 5s": 5, "the rest": 15}, "states_at_the_fermi_level_per_eV_per_atom_of_its_element": {"La 5d": 0.95, "La 4f": 0.15, "Sn 5s": 0.058, "Sn 5p": 0.4}}, "structure": {"cell": {"a": 4.579, "c": 12.764}, "sites": [["La", "2a", 0, 0, 0], ["Mg", "4d", 0, 0.5, 0.25], ["Sn", "4e", 0, 0, 0.3879]], "relaxed_in": "r²SCAN", "starting_structure": "a calculated one from the Alexandria database"}, "ground_state": {"method": "r²SCAN", "program": "our DFT code", "energy_above_hull_meV_per_atom": 35, "magnetic_order": "none"}, "notes_on_the_results": {"notes": ["Within 1.5 eV of the Fermi level the density of states, per eV and atom and averaged over about 0.1 eV, is highest (3.11) at the upper end of that range. Within 1.5 eV of the Fermi level it is lowest (0.26) at −1.10 eV.", "The remaining notes are on the crystal's structure and ground state.", "Learned potentials relaxed some other structures of this formula and put them higher, and DFT didn't calculate them, so one may still be lower."]}, "run_times": {"this_property": ["Our DFT code, r²SCAN single point with density of states (5 atoms, 8×8×8 k-mesh, 15×15×15 k-mesh for the density of states): 38 s on 4 vCPUs (AMD EPYC)."]}}